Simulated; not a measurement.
{"formula": "LaYAu", "space_group": "Amm2", "property": "Mössbauer parameters", "of": {"nucleus": "197Au"}, "method": {"name": "r²SCAN", "program": "dft", "known_error": "Those of linear gold(I) were 11 to 38% too small, and those of square-planar gold(III) up to 1.9 mm/s off, most of all where the measured one is near zero."}, "notes": ["Spin–orbit coupling is left out, which can move the gradients at and beside Au. In our tests it moved some heavy elements' by next to nothing, and Bi's in Bi₂Se₃ by over half.", "The line was fitted to shifts from −1.47 to +2.45 mm/s, so one outside that range may be further off."], "values": {"sites": {"Au1": {"isomer_shift_mm_per_s": null, "quadrupole_splitting_mm_per_s": -2.07, "Vzz_1e21_V_per_m2": -19.4, "asymmetry": 0.13, "Vzz_axis": "along a"}, "Au2": {"isomer_shift_mm_per_s": null, "quadrupole_splitting_mm_per_s": 2.26, "Vzz_1e21_V_per_m2": 21.2, "asymmetry": 0.18, "Vzz_axis": "towards a neighbouring Y"}}}, "structure": {"cell": {"a": 5.043, "b": 12.23, "c": 8.462}, "sites": [["La", "2a", 0, 0, 0], ["La", "4d", 0, 0.194, 0.4012], ["Y", "2b", 0.5, 0, 0.3154], ["Y", "4e", 0.5, 0.1387, 0.7099], ["Au", "2a", 0, 0, 0.6297], ["Au", "4e", 0.5, 0.1587, 0.0546]], "relaxed_in": "r²SCAN", "starting_structure": "a calculated one from the Alexandria database"}, "ground_state": {"method": "r²SCAN", "program": "dft", "energy_above_hull_meV_per_atom": 46, "magnetic_order": "none"}, "notes_on_the_results": {"notes": ["The parameters are for atoms at rest. Velocities are for the γ ray of 77.3 keV. The splitting has the sign of eQVzz, for the ground level's tabulated quadrupole moment Q of +547 mb (Stone, IAEA, INDC(NDS)-0833, 2021). A site's number counts its element's sites in the structure's order.", "At Au1 the isomer shift comes out as +6.18 mm/s.", "At Au2 the isomer shift comes out as +6.98 mm/s.", "By Löwdin's projections in the DFT code, Au1's d orbitals hold 9.50 electrons, and dxy + dx²−y² − (dxz + dyz)/2 − dz² is 0.00, with z along the axis of Vzz; Au2's d orbitals hold 9.52 electrons, and dxy + dx²−y² − (dxz + dyz)/2 − dz² is 0.00, with z along the axis of Vzz. These counts move charge from anions to cations, so they compare only between sites with like neighbours, and to about 0.03 electron. A positive imbalance makes Vzz more positive, but uneven p orbitals, which aren't counted, often outweigh it.", "The isomer shift is against a source in Pt, from the density at the nucleus by a straight line that is fitted to the measured shifts of 12 sites. It misses those by nearly a fifth of their range, so the shift isn't given as a value."]}, "run_times": {"this_property": ["r²SCAN single point with electric field gradients (9 atoms, 1,536 k-points): 3.0 min on 16 vCPUs (Intel Xeon).", "r²SCAN single point with electric field gradients on a coarser k-mesh as a check (9 atoms, 720 k-points): 3.4 min on 4 vCPUs (Intel Xeon).", "r²SCAN single point (9 atoms, 336 k-points): 97 s on 4 vCPUs (Intel Xeon).", "Together these used 67 vCPU-minutes."]}}